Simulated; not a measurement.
{"formula": "RbTaF6", "space_group": "R-3", "property": "spin–orbit splittings at the band edges", "method": {"name": "r²SCAN with spin–orbit coupling", "program": "dft", "known_error": "In our tests on 11 semiconductors with no atom heavier than tellurium, r²SCAN's split-off energies were typically 5% under the measured ones (in Carrier and Wei, arXiv:cond-mat/0403409), while its gaps are usually too narrow, and its spin splittings have had only one test against measurement (Sakano et al., arXiv:1205.3005)."}, "notes": ["The bands, and so the gap, were made self-consistent with spin–orbit coupling, with no atom moved.", "The crystal has an inversion, which with time reversal keeps every level twofold, so no band's spins are split.", "Coordinates of k are in the reciprocal axes of the conventional cell.", "The remaining notes are on the crystal's structure and ground state.", "The gap of a halide in r²SCAN is typically 25 to 35% too narrow, by our tests.", "With spin–orbit coupling a gap in r²SCAN is usually too narrow, so it needn't be nearer the real one than the gap without."], "structure": {"cell": {"a": 7.618, "c": 7.742}, "sites": [["Rb", "3a", 0, 0, 0], ["Ta", "3b", 0, 0, 0.5], ["F", "18f", 0.0589, 0.225, 0.6455]], "relaxed_in": "r²SCAN", "starting_structure": "a calculated one, made by putting other elements into a structure from the Materials Project or the Crystallography Open Database and relaxing it with the learned potential PET-OMat"}, "values": {"r²SCAN_gap_without_the_coupling_eV": 7.11, "r²SCAN_gap_with_the_coupling_eV": 6.99, "valence_top_at": "near k = (0.1, 0.17, 0.06)", "conduction_bottom_at": "zone-boundary point k = (0.5, 0.5, 0)", "valence_spin_splitting_meV": 0, "valence_spin_splitting_coefficient_α_eV_Å": 0, "conduction_split_off_energy_eV": 0.48, "conduction_spin_splitting_meV": 0, "conduction_spin_splitting_coefficient_α_eV_Å": 0}, "ground_state": {"method": "r²SCAN", "program": "dft", "energy_above_hull_meV_per_atom": 0, "magnetic_order": "none"}, "notes_on_the_results": {"notes": ["Without the coupling, the conduction edge at the zone-boundary point k = (0.5, 0.5, 0) has three levels within 137 meV. With it, the second pair of levels there lies 87 meV higher than the first, and the third 533 meV higher. That fits one threefold level which the crystal field has split, with a split-off energy of 481 meV, though the levels' orbitals weren't examined.", "Without the coupling, the valence edge isn't a threefold level that lies clear of the other bands, so it gets no split-off energy."]}, "run_times": {"this_property": ["r²SCAN+SOC single point with band energies (8 atoms, 81 k-points, with a search for the band edges over many further k-points): 13 s on 16 vCPUs (Intel Xeon)."]}}